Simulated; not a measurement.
{"series": "Core levels of the disubstituted silanes, SiH2X2, as free molecules", "what_changes": "the group X", "about": "These values are gathered from the members' own records, and the series may have further members that aren't given here. A pair of members is compared in the methods that have both. The methods disagree on it if two put it in opposite orders, each by more than any stated margin, and it's otherwise too close to tell if one is within that margin. Signs are counted likewise. A percentage is null where the mean size is within the margin. Agreement between methods doesn't show that they're right.", "quantities": [{"quantity": "Si 2p3/2 binding energy from the vacuum level, in eV", "methods_and_checks": ["Plane-wave PAW DFT in VASP 6.6.1, as the difference of total energies with and without a core hole, corrected on a surface for the hole's periodic images. Each functional takes the same structure, which r²SCAN+rVV10 in our DFT code relaxed, mostly from a learned potential's proposal. Each element's binding energies are tied to one measured line, so the functionals' agreement on their size shows little, and it's their changes between members that test them. The runs have a frozen core, and on our test molecules r²SCAN's 2p shifts of Al, Si, P and S were on average 6 to 7% larger than all-electron PySCF's, by up to 0.6 eV, and some metals' were off by as large a share or more. A small shift whose initial- and final-state parts nearly cancel can be off by a larger one. A member with unlike atoms of an element gives the sort that its note names. Unless the quantity names an element, that atom can be of another element from one member to the next, as the one that binds comes first. Outside metals each face has its own zero, its vacuum level, so a change of binding energy between faces includes that of their potentials, and spectra wouldn't show it as it stands. Members can differ in their site and coverage, and their own records have the known errors."], "members": [{"member": "SiH2Me2", "note": "2p3/2 of Si bonded to 2 H and 2 C", "r²SCAN": 106.28, "HSE06": 106.29, "RPBE": 106.24, "PBEsol": 106.29}, {"member": "SiH2Cl2", "note": "2p3/2 of Si bonded to 2 H and 2 Cl", "r²SCAN": 108.85, "HSE06": 108.88, "RPBE": 108.69, "PBEsol": 108.74}, {"member": "SiH2Br2", "note": "2p3/2 of Si bonded to 2 H and 2 Br", "r²SCAN": 108.54, "HSE06": 108.58, "RPBE": 108.35, "PBEsol": 108.44}, {"member": "SiH2I2", "note": "2p3/2 of Si bonded to 2 H and 2 I", "r²SCAN": 108.02, "HSE06": 108.07, "RPBE": 107.84, "PBEsol": 107.97}, {"member": "SiH2(NMe2)2", "note": "2p3/2 of Si bonded to 2 H and 2 N", "r²SCAN": 106.34, "HSE06": 106.38, "RPBE": 106.26, "PBEsol": 106.28}, {"member": "SiH2(NEt2)2", "note": "2p3/2 of Si bonded to 2 H and 2 N", "r²SCAN": 106.12, "HSE06": 106.16, "RPBE": 106.02, "PBEsol": 106.06}, {"member": "SiH2(NHtBu)2", "note": "2p3/2 of Si bonded to 2 H and 2 N", "r²SCAN": 106.27, "HSE06": 106.31, "RPBE": 106.17, "PBEsol": 106.21}], "agreement": {"margin": 0.1, "all methods": {"on_each_member's_sign": {"agree": 7, "disagree": 0}, "on_each_pair's_order": {"agree": 18, "disagree": 0, "too_close_to_tell": 3}}, "HSE06 against r²SCAN": {"on_each_member's_sign": {"agree": 7, "disagree": 0}, "on_each_pair's_order": {"agree": 18, "disagree": 0, "too_close_to_tell": 3}, "mean_difference": 0.0357, "mean_absolute_difference_as_percent_of_the_mean_size": 0.0, "mean_absolute_difference_in_changes_between_members_as_percent_of_their_mean_size": 1.0}, "RPBE against r²SCAN": {"on_each_member's_sign": {"agree": 7, "disagree": 0}, "on_each_pair's_order": {"agree": 18, "disagree": 0, "too_close_to_tell": 3}, "mean_difference": -0.121, "mean_absolute_difference_as_percent_of_the_mean_size": 0.1, "mean_absolute_difference_in_changes_between_members_as_percent_of_their_mean_size": 4.9}, "PBEsol against r²SCAN": {"on_each_member's_sign": {"agree": 7, "disagree": 0}, "on_each_pair's_order": {"agree": 18, "disagree": 0, "too_close_to_tell": 3}, "mean_difference": -0.0614, "mean_absolute_difference_as_percent_of_the_mean_size": 0.1, "mean_absolute_difference_in_changes_between_members_as_percent_of_their_mean_size": 3.2}}}, {"quantity": "C 1s binding energy from the vacuum level, in eV", "methods_and_checks": ["Plane-wave PAW DFT in VASP 6.6.1, as the difference of total energies with and without a core hole, corrected on a surface for the hole's periodic images. Each functional takes the same structure, which r²SCAN+rVV10 in our DFT code relaxed, mostly from a learned potential's proposal. Each element's binding energies are tied to one measured line, so the functionals' agreement on their size shows little, and it's their changes between members that test them. The runs have a frozen core, and on our test molecules r²SCAN's 2p shifts of Al, Si, P and S were on average 6 to 7% larger than all-electron PySCF's, by up to 0.6 eV, and some metals' were off by as large a share or more. A small shift whose initial- and final-state parts nearly cancel can be off by a larger one. A member with unlike atoms of an element gives the sort that its note names. Unless the quantity names an element, that atom can be of another element from one member to the next, as the one that binds comes first. Outside metals each face has its own zero, its vacuum level, so a change of binding energy between faces includes that of their potentials, and spectra wouldn't show it as it stands. Members can differ in their site and coverage, and their own records have the known errors."], "members": [{"member": "SiH2Me2", "note": "1s of C bonded to 3 H and Si", "r²SCAN": 290.15, "HSE06": 290.16, "RPBE": 290.13, "PBEsol": 290.21}, {"member": "SiH2(NMe2)2", "note": "1s of C bonded to 3 H and N", "r²SCAN": 291.26, "HSE06": 291.27, "RPBE": 291.18, "PBEsol": 291.24}, {"member": "SiH2(NEt2)2", "note": "1s of C bonded to 3 H and C", "r²SCAN": 290.2, "HSE06": 290.21, "RPBE": 290.15, "PBEsol": 290.22}, {"member": "SiH2(NHtBu)2", "note": "1s of C bonded to 3 H and C", "r²SCAN": 290.15, "HSE06": 290.16, "RPBE": 290.11, "PBEsol": 290.17}], "agreement": {"margin": 0.1, "all methods": {"on_each_member's_sign": {"agree": 4, "disagree": 0}, "on_each_pair's_order": {"agree": 3, "disagree": 0, "too_close_to_tell": 3}}, "HSE06 against r²SCAN": {"on_each_member's_sign": {"agree": 4, "disagree": 0}, "on_each_pair's_order": {"agree": 3, "disagree": 0, "too_close_to_tell": 3}, "mean_difference": 0.01, "mean_absolute_difference_as_percent_of_the_mean_size": 0.0, "mean_absolute_difference_in_changes_between_members_as_percent_of_their_mean_size": 0.0}, "RPBE against r²SCAN": {"on_each_member's_sign": {"agree": 4, "disagree": 0}, "on_each_pair's_order": {"agree": 3, "disagree": 0, "too_close_to_tell": 3}, "mean_difference": -0.0475, "mean_absolute_difference_as_percent_of_the_mean_size": 0.0, "mean_absolute_difference_in_changes_between_members_as_percent_of_their_mean_size": 5.6}, "PBEsol against r²SCAN": {"on_each_member's_sign": {"agree": 4, "disagree": 0}, "on_each_pair's_order": {"agree": 3, "disagree": 0, "too_close_to_tell": 3}, "mean_difference": 0.02, "mean_absolute_difference_as_percent_of_the_mean_size": 0.0, "mean_absolute_difference_in_changes_between_members_as_percent_of_their_mean_size": 7.1}}}, {"quantity": "N 1s binding energy from the vacuum level, in eV", "methods_and_checks": ["Plane-wave PAW DFT in VASP 6.6.1, as the difference of total energies with and without a core hole, corrected on a surface for the hole's periodic images. Each functional takes the same structure, which r²SCAN+rVV10 in our DFT code relaxed, mostly from a learned potential's proposal. Each element's binding energies are tied to one measured line, so the functionals' agreement on their size shows little, and it's their changes between members that test them. The runs have a frozen core, and on our test molecules r²SCAN's 2p shifts of Al, Si, P and S were on average 6 to 7% larger than all-electron PySCF's, by up to 0.6 eV, and some metals' were off by as large a share or more. A small shift whose initial- and final-state parts nearly cancel can be off by a larger one. A member with unlike atoms of an element gives the sort that its note names. Unless the quantity names an element, that atom can be of another element from one member to the next, as the one that binds comes first. Outside metals each face has its own zero, its vacuum level, so a change of binding energy between faces includes that of their potentials, and spectra wouldn't show it as it stands. Members can differ in their site and coverage, and their own records have the known errors."], "members": [{"member": "SiH2(NMe2)2", "note": "1s of N bonded to 2 C and Si", "r²SCAN": 403.99, "HSE06": 404.03, "RPBE": 403.94, "PBEsol": 404.15}, {"member": "SiH2(NEt2)2", "note": "1s of N bonded to 2 C and Si", "r²SCAN": 403.52, "HSE06": 403.56, "RPBE": 403.47, "PBEsol": 403.69}, {"member": "SiH2(NHtBu)2", "note": "1s of N bonded to H, C and Si", "r²SCAN": 403.54, "HSE06": 403.54, "RPBE": 403.47, "PBEsol": 403.65}], "agreement": {"margin": 0.1, "all methods": {"on_each_member's_sign": {"agree": 3, "disagree": 0}, "on_each_pair's_order": {"agree": 2, "disagree": 0, "too_close_to_tell": 1}}, "HSE06 against r²SCAN": {"on_each_member's_sign": {"agree": 3, "disagree": 0}, "on_each_pair's_order": {"agree": 2, "disagree": 0, "too_close_to_tell": 1}, "mean_difference": 0.0267, "mean_absolute_difference_as_percent_of_the_mean_size": 0.0, "mean_absolute_difference_in_changes_between_members_as_percent_of_their_mean_size": 8.5}, "RPBE against r²SCAN": {"on_each_member's_sign": {"agree": 3, "disagree": 0}, "on_each_pair's_order": {"agree": 2, "disagree": 0, "too_close_to_tell": 1}, "mean_difference": -0.0567, "mean_absolute_difference_as_percent_of_the_mean_size": 0.0, "mean_absolute_difference_in_changes_between_members_as_percent_of_their_mean_size": 4.3}, "PBEsol against r²SCAN": {"on_each_member's_sign": {"agree": 3, "disagree": 0}, "on_each_pair's_order": {"agree": 2, "disagree": 0, "too_close_to_tell": 1}, "mean_difference": 0.147, "mean_absolute_difference_as_percent_of_the_mean_size": 0.0, "mean_absolute_difference_in_changes_between_members_as_percent_of_their_mean_size": 12.8}}}]}